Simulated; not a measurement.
{"material": "amorphous SiO₂/largely crystalline HfO₂ with an oxide layer of 75% Na and 25% Li", "family": "dipole layers between amorphous silica and largely crystalline hafnia", "design": {"dopant": "Li", "codopant": "Na", "share": 75}, "added_cations_1e14_per_cm2": {"Li": 1.81, "Na": 5.44}, "method": "Learned potentials made this structure. NEP89 quenched the two films, and PET-MAD relaxed them, and then, with every mass set to 25 u, melted the middle of the stack at 5000 K, held it at 3200 K for 4.5 ps, cooled it to 1400 K in 9 ps and then to 100 K, and relaxed it. r²SCAN at 500 eV (PAW, Γ point, dipole correction) then relaxed it for up to 12 steps, towards 0.12 eV/Å. Atoms tagged 0 stayed where the potentials put them, and those tagged 2 moved as one body. The undoped stacks' and crystalline oxides' values were calculated beforehand in the DFT code, with the same PAW files. A threshold shift is the vacuum step of a blank, which is the same stack with a layer of HfO₂, less this stack's.", "check_against_measurements": "This method missed its check: for six elements, differences between mean shifts were 0.32 V off, where 0.25 was allowed and predicting no change gives 0.44. That supports a large change's direction, and not its size. The other quantities are unchecked. No measured shift was compared for Li. No measured shift was compared for Na.", "limits": "There is no silicon channel, gate metal or fixed charge, and the layer was put at the interface by hand. The potentials have no explicit long-range electrostatics. PET-MAD's energies favour large dipoles more than r²SCAN's do, so it probably exaggerates differences between layers. The slab's free faces can set its gap. The melt's height is fixed by an assumed volume for each oxide, which the added thickness mostly repeats.", "note": "This is one small glass. Its step scatters from glass to glass by 0.6 to 1.2 V, depending on the layer, so only the mean of many is a prediction. A state's shares are as the DFT code divides it among the atoms, and another division would give other shares.", "zero_of_the_shifts": "The blank only adds HfO₂ to HfO₂, which should shift nothing, yet its vacuum step lies 0.26 ± 0.05 V from that of the stack with no layer, for an unknown cause. So the zero of these shifts is unsure by about that much, and those from the blank were mostly more negative than the measured ones.", "threshold_shift_of_all_cells_V": {"mean": -1.454, "standard_error": 0.088, "cells": 125, "mean_from_the_stack_with_no_layer": -1.189}, "r2SCAN": {"vacuum_step_hafnia_less_silica_eV": 0.861, "slab_gap_eV": 3.226, "highest_filled_state_shares": {"O": 0.92, "Si": 0.0, "Hf": 0.06, "Na": 0.01, "Li": 0.01}, "lowest_empty_state_shares": {"O": 0.69, "Si": 0.27, "Hf": 0.0, "Na": 0.03, "Li": 0.0}, "threshold_shift_V": -2.249, "largest_force_left_eV_per_angstrom": 0.759, "dopants": {"Li": {"effective_coordination_number": 2.53, "oxygen_bond_angstrom": 1.853, "share_of_its_oxygens_on_Si": 0.4, "share_of_its_oxygens_on_Hf": 0.6}, "Na": {"effective_coordination_number": 4.32, "oxygen_bond_angstrom": 2.404, "share_of_its_oxygens_on_Si": 0.5, "share_of_its_oxygens_on_Hf": 0.55}}, "Si_O_Si_bridges": 46, "oxygens_on_one_Si": 4, "O_O_bonds": 0}, "structure_from_the_learned_potentials": {"cell_angstrom": [10.5, 10.5, 28.0], "elements": "O O O Si O O Si Si O O O O O O Si O O Si Si O O O Si O O Si Si Si Si O O O Si Si O O O O O O O O O Si O Si O O O O O O Si Si Si O Si O Si O Si O O Si O Si Si O O O O O O O Hf O O O Hf O O O Hf O O O O Hf Hf Hf O Hf Hf Hf O Hf Hf O Hf O Hf Hf O O O Hf Hf O O O O O Hf O O O Hf O O O Hf Hf O Hf O Hf Hf O O O O O O O O O Hf O O O O O O O Na Na O Na O Na Li O Na O Li Na", "tags": "001010111011001110000110000011110101011110001100110011000111111100001100212122211211121222112121112111212212211112122212222121111112221122221212111111111111", "positions_angstrom": [[1.993, 1.491, 8.912], [4.124, 2.274, 7.515], [2.474, 8.514, 12.454], [9.264, 4.665, 5.991], [6.749, 6.613, 10.47], [5.684, 2.677, 5.484], [4.913, 8.926, 9.199], [3.922, 4.118, 10.989], [9.055, 9.099, 10.222], [8.797, 4.752, 7.546], [7.722, 8.277, 12.27], [0.776, 5.675, 9.639], [2.145, 7.383, 7.976], [10.11, 0.345, 8.668], [5.676, 6.013, 9.41], [10.356, 8.393, 12.528], [3.882, 3.033, 9.747], [0.971, 0.713, 7.905], [4.201, 2.12, 5.91], [4.209, 0.537, 5.548], [8.827, 8.846, 6.001], [5.344, 1.209, 14.969], [8.68, 10.366, 9.28], [0.707, 1.694, 6.622], [6.186, 9.282, 5.98], [2.077, 8.446, 6.743], [9.853, 7.606, 6.311], [4.667, 9.713, 6.368], [5.598, 10.488, 13.968], [5.09, 7.913, 12.104], [10.282, 4.118, 11.608], [6.472, 4.818, 8.64], [0.854, 7.152, 8.94], [8.652, 3.966, 11.636], [7.365, 2.613, 7.615], [4.36, 5.486, 10.183], [4.688, 10.034, 7.957], [3.775, 9.296, 10.33], [1.223, 6.285, 12.161], [1.046, 8.147, 10.21], [4.227, 10.245, 12.999], [10.065, 7.369, 7.937], [2.804, 2.816, 5.337], [7.881, 3.848, 8.532], [7.871, 0.889, 10.304], [7.911, 1.046, 11.981], [1.689, 9.894, 7.347], [1.978, 3.761, 7.614], [8.366, 3.606, 10.012], [5.082, 7.39, 8.636], [3.549, 8.567, 6.067], [7.71, 10.076, 8.004], [3.92, 9.044, 11.967], [0.995, 5.038, 11.139], [2.926, 2.761, 8.482], [8.186, 3.61, 5.318], [1.425, 3.113, 6.228], [6.258, 9.147, 10.128], [9.072, 9.042, 11.844], [9.111, 0.042, 12.456], [6.49, 7.968, 11.287], [8.345, 2.52, 12.357], [6.613, 0.495, 12.731], [1.18, 7.846, 11.796], [9.304, 6.249, 5.574], [7.235, 2.443, 5.992], [7.643, 9.903, 6.393], [7.726, 0.898, 5.702], [7.899, 5.073, 12.424], [2.323, 4.173, 11.297], [0.268, 4.088, 5.658], [0.856, 7.983, 5.759], [8.389, 4.916, 22.63], [1.918, 8.625, 18.436], [1.845, 3.163, 22.254], [9.46, 6.728, 16.955], [8.387, 1.416, 22.625], [0.373, 10.164, 20.868], [9.76, 8.413, 21.155], [6.908, 6.721, 16.638], [4.382, 6.825, 16.906], [0.371, 3.165, 20.866], [5.863, 8.504, 16.734], [7.04, 1.408, 18.723], [9.463, 4.943, 18.984], [3.096, 10.171, 20.67], [4.372, 8.395, 19.082], [1.846, 10.164, 22.256], [1.846, 6.662, 22.249], [7.096, 6.663, 22.257], [1.512, 6.338, 17.452], [3.111, 3.038, 18.476], [4.512, 8.416, 21.152], [3.252, 10.107, 18.59], [3.14, 8.416, 22.622], [8.246, 10.199, 18.498], [8.08, 6.698, 18.478], [6.916, 4.998, 18.566], [7.092, 3.163, 22.254], [4.403, 1.416, 18.962], [8.049, 3.22, 18.522], [0.068, 4.925, 17.062], [0.697, 1.415, 22.682], [4.827, 3.716, 12.186], [3.14, 4.913, 22.62], [9.759, 1.414, 21.154], [0.253, 1.613, 17.246], [5.948, 8.418, 22.682], [5.622, 3.163, 20.864], [5.914, 9.092, 14.717], [9.546, 1.447, 19.039], [0.72, 1.481, 15.36], [5.708, 1.421, 17.097], [3.098, 6.665, 20.666], [4.352, 10.051, 16.936], [5.624, 6.666, 20.867], [4.507, 1.413, 21.154], [0.699, 4.917, 22.68], [9.827, 10.174, 17.134], [8.347, 10.164, 20.671], [7.095, 10.164, 22.254], [9.758, 4.914, 21.155], [8.39, 8.414, 22.628], [5.64, 4.986, 16.777], [0.699, 8.411, 22.68], [3.165, 6.807, 18.487], [0.324, 8.26, 17.264], [5.808, 4.879, 14.9], [9.385, 3.152, 16.988], [1.349, 3.492, 17.745], [4.222, 3.137, 16.853], [8.346, 6.664, 20.672], [0.374, 6.663, 20.86], [5.947, 4.914, 22.679], [7.017, 8.469, 18.494], [0.238, 4.839, 15.144], [4.511, 4.914, 21.15], [5.946, 1.413, 22.68], [3.093, 3.16, 20.667], [3.138, 1.416, 22.63], [3.946, 4.916, 18.927], [8.344, 3.168, 20.67], [9.505, 8.388, 19.038], [5.626, 10.165, 20.861], [4.415, 3.153, 14.39], [10.019, 10.154, 14.742], [1.994, 1.106, 18.138], [2.527, 10.348, 15.19], [6.741, 3.136, 16.899], [5.705, 1.546, 9.24], [0.247, 3.098, 14.594], [6.998, 10.304, 16.812], [8.158, 5.802, 14.724], [1.014, 8.617, 15.51], [6.159, 4.712, 13.078], [1.659, 6.58, 14.752]]}, "structure_after_r2SCAN": {"cell_angstrom": [10.5, 10.5, 28.0], "elements": "O O O Si O O Si Si O O O O O O Si O O Si Si O O O Si O O Si Si Si Si O O O Si Si O O O O O O O O O Si O Si O O O O O O Si Si Si O Si O Si O Si O O Si O Si Si O O O O O O O Hf O O O Hf O O O Hf O O O O Hf Hf Hf O Hf Hf Hf O Hf Hf O Hf O Hf Hf O O O Hf Hf O O O O O Hf O O O Hf O O O Hf Hf O Hf O Hf Hf O O O O O O O O O Hf O O O O O O O Na Na O Na O Na Li O Na O Li Na", "tags": "001010111011001110000110000011110101011110001100110011000111111100001100212122211211121222112121112111212212211112122212222121111112221122221212111111111111", "positions_angstrom": [[1.993, 1.491, 8.912], [4.124, 2.274, 7.515], [2.243, 8.969, 12.3], [9.264, 4.665, 5.991], [6.497, 6.648, 10.677], [5.684, 2.677, 5.484], [4.904, 8.962, 9.179], [4.005, 4.23, 10.892], [8.87, 9.104, 10.22], [8.797, 4.752, 7.546], [7.529, 8.314, 12.367], [0.91, 5.705, 9.68], [2.145, 7.383, 7.976], [10.11, 0.345, 8.668], [5.672, 6.078, 9.399], [10.173, 8.303, 12.408], [3.762, 3.052, 9.793], [0.971, 0.713, 7.905], [4.201, 2.12, 5.91], [4.209, 0.537, 5.548], [8.827, 8.846, 6.001], [5.208, 1.796, 14.442], [8.67, 10.396, 9.257], [0.707, 1.694, 6.622], [6.186, 9.282, 5.98], [2.077, 8.446, 6.743], [9.853, 7.606, 6.311], [4.667, 9.713, 6.368], [5.496, 10.972, 13.609], [4.791, 8.086, 12.149], [10.482, 4.256, 11.666], [6.538, 4.882, 8.712], [0.854, 7.152, 8.94], [8.857, 4.054, 11.559], [7.365, 2.613, 7.615], [4.247, 5.537, 9.943], [4.688, 10.034, 7.957], [3.654, 9.314, 10.174], [1.475, 6.528, 12.092], [0.918, 8.252, 10.122], [4.172, 10.64, 12.555], [10.065, 7.369, 7.937], [2.804, 2.816, 5.337], [7.881, 3.848, 8.532], [7.976, 1.036, 10.197], [8.003, 1.212, 11.841], [1.689, 9.894, 7.347], [1.978, 3.761, 7.614], [8.545, 3.68, 9.957], [5.209, 7.459, 8.579], [3.549, 8.567, 6.067], [7.71, 10.076, 8.004], [3.738, 9.294, 11.819], [1.192, 5.2, 11.223], [2.926, 2.761, 8.482], [8.186, 3.61, 5.318], [1.425, 3.113, 6.228], [6.141, 9.215, 10.237], [8.876, 9.023, 11.837], [8.985, 0.032, 12.405], [6.244, 8.045, 11.427], [8.663, 2.592, 12.281], [6.531, 0.898, 12.373], [1.084, 8.023, 11.718], [9.304, 6.249, 5.574], [7.235, 2.443, 5.992], [7.643, 9.903, 6.393], [7.726, 0.898, 5.702], [8.076, 5.175, 12.281], [2.518, 4.351, 11.53], [0.268, 4.088, 5.658], [0.856, 7.983, 5.759], [8.461, 5.615, 22.017], [1.921, 9.29, 17.931], [1.917, 3.862, 21.641], [9.45, 7.404, 16.282], [8.459, 2.116, 22.013], [0.446, 10.863, 20.256], [9.832, 9.112, 20.542], [6.822, 7.386, 16.188], [4.254, 7.475, 16.27], [0.444, 3.864, 20.254], [5.741, 9.14, 16.433], [7.078, 2.093, 18.157], [9.5, 5.644, 18.367], [3.169, 10.87, 20.058], [4.456, 9.082, 18.39], [1.918, 10.863, 21.643], [1.918, 7.362, 21.637], [7.169, 7.363, 21.645], [1.489, 7.026, 16.95], [3.096, 3.718, 17.908], [4.584, 9.115, 20.54], [3.202, 10.804, 18.013], [3.212, 9.115, 22.009], [8.289, 10.882, 17.904], [8.129, 7.352, 17.896], [6.95, 5.648, 18.019], [7.165, 3.862, 21.642], [4.422, 2.1, 18.371], [8.094, 3.901, 17.92], [0.102, 5.614, 16.412], [0.769, 2.114, 22.069], [5.128, 3.767, 11.857], [3.212, 5.612, 22.008], [9.832, 2.113, 20.542], [0.273, 2.349, 16.641], [6.021, 9.117, 22.07], [5.694, 3.862, 20.252], [5.774, 9.603, 14.354], [9.587, 2.17, 18.413], [0.842, 2.194, 14.785], [5.709, 2.087, 16.586], [3.17, 7.365, 20.054], [4.298, 10.777, 16.385], [5.696, 7.365, 20.255], [4.579, 2.112, 20.542], [0.771, 5.616, 22.067], [9.866, 10.871, 16.539], [8.42, 10.863, 20.058], [7.167, 10.863, 21.642], [9.83, 5.614, 20.542], [8.462, 9.113, 22.015], [5.585, 5.625, 16.301], [0.771, 9.11, 22.068], [3.156, 7.496, 17.928], [0.356, 8.919, 16.702], [5.67, 5.538, 14.406], [9.388, 3.869, 16.319], [1.328, 4.195, 17.225], [4.199, 3.784, 16.296], [8.418, 7.363, 20.059], [0.446, 7.362, 20.248], [6.02, 5.613, 22.066], [7.086, 9.141, 18.009], [0.61, 5.509, 14.571], [4.583, 5.613, 20.538], [6.018, 2.112, 22.068], [3.165, 3.859, 20.054], [3.211, 2.115, 22.017], [4.014, 5.607, 18.279], [8.416, 3.867, 20.058], [9.562, 9.064, 18.425], [5.698, 10.864, 20.249], [4.199, 3.766, 14.017], [10.225, 10.848, 14.281], [1.999, 1.82, 17.535], [2.602, 11.142, 14.749], [6.725, 3.801, 16.335], [5.318, 1.578, 10.444], [0.406, 3.8, 13.971], [6.946, 10.94, 16.3], [8.014, 6.595, 14.256], [1.182, 9.311, 15.028], [6.345, 4.812, 12.853], [2.333, 7.25, 14.662]]}, "run_times": ["melt and quench of 2 cells with the learned potential PET-MAD, 64 runs (156 atoms): 2,071 to 7,393 s each on 4 vCPUs (AMD EPYC, Intel Xeon).", "r²SCAN relaxation, 126 runs (156 atoms): 105 to 1,042 s each on 16 vCPUs (AMD EPYC, Intel Xeon).", "HSE06 single point, 4 runs (156 atoms): 309 to 415 s each on 16 vCPUs (AMD EPYC)."]}